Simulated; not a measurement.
{"formula": "InSb", "space_group": "F-43m", "property": "the optical frequencies, with the atoms that move in each", "method": {"name": "lattice dynamics at Γ, starting from the crystal as relaxed in optB86b-vdW", "program": "VASP 6.6.1", "run_in": "optB86b-vdW", "as_run": ["VASP calculated the vibrations at Γ from displacements in optB86b-vdW, for the relaxed crystal."], "in_general": "The harmonic frequencies at the zone centre of the primitive cell are calculated in the ground state's own method and magnetic order, for a metal or an insulator. They leave out the longitudinal shift, anharmonicity and the rest of the zone, so they can't show that a crystal is stable. Against 15 or more crystals' measurements, r²SCAN's and HSE06's highest frequency was typically 2 or 3% off, more if soft. Our DFT code gives the force constants, or VASP the forces on displaced atoms, from which our own scripts take them. The scripts impose the crystal's symmetry and the acoustic sum rule, and find the modes."}, "notes": ["VASP calculated the vibrations at Γ from displacements in optB86b-vdW, for the relaxed crystal."], "structure": {"cell": {"a": 6.57}, "sites": [["In", "4a", 0, 0, 0], ["Sb", "4c", 0.25, 0.25, 0.25]], "relaxed_in": "optB86b-vdW", "starting_structure": "a measured one from the Crystallography Open Database"}, "values": {"lowest_optical_vibration_at_Γ_in_cm⁻¹": 170, "highest_vibration_at_Γ_without_the_longitudinal_shift_in_cm⁻¹": 170}, "notes_on_the_results": {"notes": ["Optical vibrations at Γ in cm⁻¹: 170 (×3). Its kinetic energy is 51% In and 49% Sb.", "Each element's frequency in cm⁻¹, if one of its atoms moved in every primitive cell, all in step, with the other atoms held, as a root mean square over sites and directions: In 122 and Sb 118. The root mean square of all the frequencies at Γ, with the three acoustic ones as zero, is 120 cm⁻¹."]}, "run_times": {"this_calculation": ["VASP, optB86b-vdW forces in one displaced cell for Γ phonons, 2 runs (2 atoms, 14×14×14 k-mesh): 1.7 to 1.9 min each on 16 vCPUs (Intel Xeon)."]}}